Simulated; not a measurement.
{"defect": "a vacancy of O", "passivant": "F", "place": "4.7 Å into the bixbyite In₂O₃ from interface 1, bixbyite In₂O₃(001) under amorphous Al₂O₃", "stack": "amorphous Al₂O₃ on bixbyite In₂O₃(001)", "series": ["the passivants of one O vacancy (at O83, a vacancy of O) in a stack of amorphous Al₂O₃ on bixbyite In₂O₃(001), by the passivant", "F at the O vacancy of bixbyite In₂O₃ in a stack of amorphous Al₂O₃ on bixbyite In₂O₃(001), by its depth at interface 1, bixbyite In₂O₃(001) under amorphous Al₂O₃"], "model": "The clean cell has 230 atoms and is 10.2 × 10.2 Å in the plane. It repeats 15 Å of bixbyite In₂O₃ and 12 Å of amorphous Al₂O₃, with no vacuum. The periodic stack has 15 Å of bixbyite In₂O₃(001), at its own lattice, and 12 Å of amorphous Al₂O₃, with two abrupt interfaces and no hydrogen. The glass was melted and quenched between the crystal's faces, with springs to keep the crystal whole, on the learned potential NEP89, and then annealed on the learned potential PET-MAD, while a restraint kept the layers from polarising along the normal. This one was chosen from 8 that r²SCAN relaxed, by their energies, gaps, built-in fields and odd coordinations. r²SCAN aged it by keeping whichever of 140 local disturbances lowered it, and relaxed its atoms and its period. It is one model of many possible local structures. The disorder of so small a cell leaves a built-in field of about 0.5 V/nm in the film, in HSE06, which shifts its levels with depth.", "method": "Plane-wave PAW DFT in our DFT code, with waves that fade out about a cutoff of 510 eV and end at 561, the one k-point (¼, ¼, ¼) and 0.01 eV of Gaussian smearing. The meta-GGA r²SCAN and the screened hybrid HSE06 each relaxed all the atoms, at a fixed lattice. The learned potential PET-MAD, which knows no charge, relaxed 46 starts of the bare defect and 44 with the passivant, and proposed their forms. Rough neutral single points, and then the relaxed states' orbitals, suggested which charges could be stable with the Fermi level between about -0.2 and 2.9 eV on HSE06's scale below. No charge past ±4 was tried, nor past ±2 in a cell that differs from the clean one only by an O atom or an added H. r²SCAN relaxed the likeliest forms, and any that were built by rule, with the charge +2, +1 or 0 when bare and +1 or 0 with the passivant. In each charge that the bare defect or the passivated one held, it also relaxed any new form among the lowest two that another learned potential found from those forms and 32 or more distortions. For the bare and the passivated defect that search had two rounds, whose starts and forms are counted together, repeats included. The second had more and other distortions, and handed up to twice as many forms to r²SCAN. HSE06 relaxed the lowest of them, and further starts. Each charge's lowest state was then solved again with a free spin and a search for lower electronic states. A charge counts only if it stays at the defect, and its periodic images are removed by this study's own solution of Komsa and Pasquarello's model for layered dielectrics. The single points are only of the charges that HSE06 holds. So small a cell can't show a shallow level. A layer's band edges are calculated apart, in the same functional on a k-mesh, and lined up by the potential at its inner atoms. They are the bulk material's, and lack a thin layer's confinement, though a monolayer's are those of the lone sheet. A crystal's have r²SCAN's shift from spin–orbit coupling, which nothing else has, and a glass's lie in the tails of its bands. No energy has vibrations or temperature.", "known_errors": "Against 10 measured activation energies of H₂'s reaction with dangling bonds and of the H's loss, with zero-point terms, HSE06 was 0.35 eV off on average (16% of their size). That missed our marks, but beat predicting no change between like cases. The others' mean misses were: HISS 0.36 eV (17%), r²SCAN 0.39 eV (18%). At the Si and Ge of a channel, its barriers counted from H₂ in the gas were on average 0.33 eV too low (21%), and its energies to free an H atom 0.48 eV too high (18%). Some of the measured barriers count from H₂ dissolved in the oxide, which could move that first error by 0.1 eV (6%) either way. Those are all in Si, SiGe, SiC or SiO₂, and no other material's, passivant's or step's energy was checked. r²SCAN's anharmonic X–H stretches were on average 2.6% from 12 measured ones, some of them on free surfaces. That failed our check, as it did no better between like cases than predicting no change. Against 10 measured levels of dangling bonds at Si and SiC under SiO₂, HSE06 was 0.58 eV off on average (28% of the gap). That failed our check, as it did no better between like cases than predicting no change. On Si its +1/0 levels were on average 0.31 eV too low (28%), and its 0/−1 levels 0.13 eV too high (12%). On SiC those of a C adatom over a second-layer C, which may not be the measured centre, were 2.01 eV too high (62%). Against 46 measured levels of main-group defects in bulk crystals, placed in the middle of such stacks' channels, HSE06 gave a value for 43, and was 0.13 eV off on average (7% of the gap). That missed our marks, but beat predicting no change between like cases. Against 24 measured levels of transition metals placed likewise, HSE06 was 0.18 eV off on average (13% of the gap). That passed our check. Against 9 measured levels in insulators, which are less surely assigned, HSE06 gave a value for 7, and was 0.54 eV off on average (8% of the insulator's calculated gap), mostly too low. That missed our marks, but beat predicting no change between like cases. Against 36 measured valence offsets at insulators, HSE06 was 0.73 eV off on average (36% of their size), mostly too low. That missed our marks, but beat predicting no change between like cases. HSE06's isotropic hyperfine couplings were a median of 22% from 9 measured ones. That missed our marks, but beat predicting no change between like cases. A 4×4 k-mesh moved r²SCAN's formation energies of seven defects by up to 0.03 eV (about 1%) in a stack on Si that is 12 Å wide, and a Si vacancy's by 0.18 eV (about 5%) in one of 11 Å. The search for forms had one round unless the method says two, and it can miss a lower one, above all in a glass. After one round, a harder search put some charge over 0.1 eV lower in r²SCAN in 18 of 70 random defects, by 0.55 eV on average (19% of those formation energies) and up to 1.3. After two, a third round did so in 8 of 50 others, by 0.47 eV on average (23% of those formation energies) and up to 1.0. A state with fewer than two unpaired electrons had our DFT code's light search for lower electronic states, and its standard one lowered none of 180 such states. In 139 defects, VASP's r²SCAN levels on the same structures differed by 0.02 eV on average (0.8% of the first layer's HSE06 gap). In 73 cases drawn at random, a wider search from another seed found a passivated form over 0.1 eV lower in r²SCAN for 21, by up to 3.44 eV (74% of its binding energy). In 69 cases, VASP's r²SCAN binding energy on the same structures differed by 0.03 eV on average (0.5%).", "notes": ["The lone interstitial: In HSE06's charge −1 it brings the new bonds In24–F231, In27–F231, In32–F231, Al127–O194, Al133–O230 and Al139–O204. Charge +1 is lower in part of the gap, with holes in a new bond between two of the stack's anions beside the F.", "Bare: At a level outside the gap of bixbyite In₂O₃, one of the two charges would in time give its carrier to those bands. It stays at the defect here, since this thin cell's gap is wider or its own atoms hold it.", "With the passivant: Other charges were tried only in r²SCAN, which gave none that HSE06 took up. This cell can't show a shallow level."], "conventions": "Edges, levels and orbitals count from each functional's own valence edge of bixbyite In₂O₃, where that layer comes nearest to the bare defect, though a lone interstitial inside that layer counts from the edge at its own place. A built-in field makes that edge vary with depth, which moves any energy that changes the charge. A binding energy is what it takes to remove the passivant, and a reaction energy is negative where passivation gives energy off. An energy at an edge or at mid-gap has the Fermi level there in bixbyite In₂O₃, and each defect in its lowest held charge. Atoms keep their numbers in the clean stack, added ones follow those, and z runs across the layers. Each near atom is at its periodic image nearest the defect, so a bond may cross the cell's edge. An IAO charge is an atom's charge in our DFT code's intrinsic atomic orbitals.", "band_edges_eV": {"HSE06": {"bixbyite In₂O₃": {"valence": 0.0, "conduction": 2.6}, "amorphous Al₂O₃": {"valence": -0.12, "conduction": 5.31}}, "HISS": {"bixbyite In₂O₃": {"valence": 0.0, "conduction": 3.55}, "amorphous Al₂O₃": {"valence": -0.21, "conduction": 6.3}}, "TASK": {"bixbyite In₂O₃": {"valence": 0.0, "conduction": 2.67}, "amorphous Al₂O₃": {"valence": -0.08, "conduction": 6.04}}, "r²SCAN": {"bixbyite In₂O₃": {"valence": 0.0, "conduction": 1.67}, "amorphous Al₂O₃": {"valence": -0.01, "conduction": 4.36}}, "G₀W₀ from HSE06, in the bulk crystal, on HSE06's scale, with no like correction to the defect's levels": {"known_error": "G₀W₀'s edges aren't shown to be better than the hybrids'. It has no vertex terms or vibrations, its gap of Si is 1.41 eV, or 26% over the 1.12 measured at room temperature, and a start from r²SCAN made seven crystals' gaps 6 to 15% narrower.", "bixbyite In₂O₃": {"valence": -0.86, "conduction": 2.54}}}, "binding_energy_eV": {"against a free F atom": {"with both in charge +1": {"HSE06": 5.72, "HISS": 6.09, "r²SCAN": 6.03}, "at the valence edge": {"HSE06": 3.12, "HISS": 2.78, "r²SCAN": 4.28}, "at mid-gap": {"HSE06": 4.42, "HISS": 4.55, "r²SCAN": 5.11}, "at the conduction edge": {"HSE06": 5.72, "HISS": 5.93, "r²SCAN": 5.95}}, "against interstitial F, as found at one place 7.2 Å into the bixbyite In₂O₃": {"at the valence edge, with that as the fluoride ion": {"HSE06": 3.3, "r²SCAN": 3.29}, "at mid-gap, with that as the fluoride ion": {"HSE06": 3.3, "r²SCAN": 3.29}, "at the conduction edge, with that as the fluoride ion": {"HSE06": 3.3, "r²SCAN": 3.29}, "at the valence edge, with that in its lowest charge, which in HSE06 is +1": {"HSE06": 0.43, "r²SCAN": 2.18}, "at mid-gap, with that in its lowest charge, which in HSE06 is +1": {"HSE06": 3.04, "r²SCAN": 3.29}}}, "reaction_energy_at_mid-gap_eV": {"exchanging atoms with F₂ molecules": {"HSE06": -3.65, "HISS": -3.9, "r²SCAN": -4.26}, "from HF, giving off 1/2 H₂": {"HSE06": -0.74, "HISS": -0.86, "r²SCAN": -1.44}}, "effect on the gap of bixbyite In₂O₃": {"bare, it has a deep level in the gap; with the passivant, it has the charge +1 across the gap, as a fixed charge or an ionised donor": ["HSE06", "HISS"], "bare, it has the charge +2 across the gap, as a fixed charge or an ionised donor; with the passivant, it has the charge +1 across the gap, as a fixed charge or an ionised donor": ["r²SCAN"]}, "lowest_held_charges_as_the_Fermi_level_rises_through_that_gap": {"bare": {"HSE06": ["+2", "+1"], "HISS": ["+2", "+1", "0"], "TASK": ["+2", "+1", "0"], "r²SCAN": ["+2"]}, "passivated": {"HSE06": ["+1"], "HISS": ["+1"], "r²SCAN": ["+1"]}}, "charge_transition_levels_eV": {"bare": {"+2/+1": {"HSE06": 2.6, "HISS": 3.31, "TASK": 2.1, "r²SCAN": 1.75}, "+1/0": {"HSE06": 2.71, "HISS": 3.39, "TASK": 2.22, "r²SCAN": 1.93}}, "passivated": "No deep level was found."}, "agreement_of_the_functionals": {"spread_of_the_binding_energy_at_mid-gap": "0.69 eV, or 16% of HSE06's binding energy", "all_give_the_reaction_with_the_elements_one_sign": true, "all_give_one_effect_on_the_gap": false}, "bare_at_mid-gap_in_HSE06": [{"charge": "+2", "net_spin_moment_mu_B": 0, "atoms": [{"atom": "In34", "bonds_angstrom": {"O88": 2.04, "O68": 2.088, "O104": 2.097, "O71": 2.22, "O97": 2.245}, "iao_charge": 1.2, "iao_charge_in_the_clean_stack": 1.23}, {"atom": "In39", "bonds_angstrom": {"O102": 2.12, "O100": 2.123, "O66": 2.127, "O87": 2.132, "O70": 2.141}, "iao_charge": 1.22, "iao_charge_in_the_clean_stack": 1.23}, {"atom": "In32", "bonds_angstrom": {"O52": 2.04, "O49": 2.102, "O66": 2.132, "O68": 2.139, "O81": 2.213}, "iao_charge": 1.21, "iao_charge_in_the_clean_stack": 1.22}, {"atom": "In29", "bonds_angstrom": {"O65": 2.084, "O55": 2.088, "O60": 2.091, "O49": 2.147, "O70": 2.182}, "iao_charge": 1.22, "iao_charge_in_the_clean_stack": 1.23}, {"atom": "Al156", "bonds_angstrom": {"O171": 1.787, "O117": 1.791, "O199": 1.792, "O180": 1.824}, "bond_angles_degrees": [87.7, 91.3, 102.1, 104.1, 105.1, 158.3], "iao_charge": 1.34, "iao_charge_in_the_clean_stack": 1.31}, {"atom": "O206", "bonds_angstrom": {"Al143": 1.853, "In46": 2.057, "In48": 2.177}, "bond_angles_degrees": [101.8, 103.6, 122.6], "iao_charge": -0.83, "iao_charge_in_the_clean_stack": -0.82}], "distances_across_the_defect_angstrom": {"In39–In32": 3.58, "In34–In32": 3.68, "In32–In29": 3.68, "In39–In29": 3.74, "In34–In39": 4.21, "In34–In29": 4.33}, "broken_bonds_angstrom": {"Al156–O206": 2.56}, "largest_move_of_a_host_atom_angstrom": {"within 5 Å": 0.28, "beyond": 0.24}, "localised_orbitals": [{"eV": 2.74, "spin": "both", "filling": 0.0, "share_on_the_near_atoms": 0.43, "largest_shares": {"In39": 0.05, "In34": 0.04, "In32": 0.04, "In29": 0.04}}], "included_correction_for_periodic_images_eV": 0.22}], "passivated_in_HSE06": [{"charge": "+1", "net_spin_moment_mu_B": 0, "atoms": [{"atom": "F231", "bonds_angstrom": {"In34": 2.254, "In39": 2.277, "In32": 2.382, "In29": 2.386}, "bond_angles_degrees": [95.9, 96.3, 99.1, 99.9, 127.7, 127.9], "iao_charge": -0.5}], "new_bonds_angstrom": {"In29–F231": 2.39, "In32–F231": 2.38, "In34–F231": 2.25, "In39–F231": 2.28}, "largest_move_of_a_host_atom_angstrom": {"within 5 Å": 0.16, "beyond": 0.04}, "included_correction_for_periodic_images_eV": 0.07, "near_atoms_angstrom": {"F231": [0.0, 0.0, 0.0], "In34": [1.11, 1.69, 1.0], "In39": [-1.56, -1.38, 0.93], "In32": [-1.52, 1.25, -1.34], "In29": [0.77, -1.42, -1.76], "O68": [-0.13, 2.67, -0.46], "O70": [-0.51, -2.66, -0.47], "O88": [2.14, 0.08, 1.79], "O49": [-0.47, 0.06, -2.75], "O66": [-2.75, -0.34, -0.51], "O102": [-0.14, -2.24, 2.26], "O65": [2.27, -2.28, -0.57], "O100": [-2.45, 0.07, 2.24], "O97": [-0.5, 2.36, 2.43], "O71": [2.66, 2.35, -0.45], "O55": [2.28, -0.36, -2.78], "In35": [1.1, -3.5, 0.88]}}], "charges_tried_and_not_held_with_the_passivant": {"r²SCAN": {"0": "an electron lay in the stack's own empty states, wholly or in part"}}, "run_times": ["r²SCAN relaxation in our DFT code, 44 runs (229 to 231 atoms): 55 to 687 s each on 16 vCPUs (AMD EPYC, Intel Xeon, Intel Xeon 6975P-C).", "search of the defect's forms with the learned potential PET-MAD, 6 runs (229 to 231 atoms): 89 to 544 s each on 16 vCPUs (AMD EPYC, Intel Xeon).", "r²SCAN single point with a search for lower states in our DFT code, 8 runs (229 to 231 atoms): 100 to 298 s each on 16 vCPUs (AMD EPYC, Intel Xeon, Intel Xeon 6975P-C).", "r²SCAN rough single points on the proposed forms in our DFT code, 9 runs (229 to 231 atoms): 18 to 239 s each on 16 vCPUs (AMD EPYC, Intel Xeon).", "relaxations with a learned potential, and not DFT, 14 runs (229 to 231 atoms): 6 to 15 s each on one shared H100.", "HSE06 relaxation in our DFT code, 5 runs (229 to 230 atoms): 177 to 329 s each on 16 vCPUs (AMD EPYC, Intel Xeon).", "HSE06 single point with a search for lower states in our DFT code, 5 runs (229 to 230 atoms): 371 to 1,159 s each on 32 vCPUs (AMD EPYC, AMD EPYC 9755).", "HISS single point with a search for lower states in our DFT code, 5 runs (229 to 230 atoms): 462 to 1,177 s each on 32 vCPUs (AMD EPYC, AMD EPYC 9755, Intel Xeon).", "TASK single point with a search for lower states in our DFT code, 4 runs (229 to 230 atoms): 94 to 167 s each on 16 vCPUs (AMD EPYC).", "HSE06 relaxation in our DFT code, 4 runs (231 atoms): 14 to 24 s each on one H200.", "HSE06 single point with a search for lower states in our DFT code, 3 runs (231 atoms): 27 to 40 s each on one H200."]}